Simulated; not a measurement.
{"formula": "Rb2Zn3(SeO3)4", "space_group": "P2_1/c", "property": "an insulator's band gap by Slater's half-occupation idea, a semilocal stand-in for GW", "method": {"name": "the DFT-1/2 method, starting from the crystal as relaxed in r²SCAN", "program": "VASP 6.6.1; Quantum ESPRESSO 7.5 for the free atoms' tabulated potentials", "run_in": "PBEsol-1/2", "in_general": "Ferreira, Marques and Teles's method (2008) adds to PBEsol the change in an atom's potential on losing half an electron, cut off to give the widest gap. It is self-consistent, without spin–orbit coupling. Against Tran and Blaha's measured gaps (2017), ours average 0.3 eV too wide for 32 semiconductors (at worst 1.0), and too narrow for five wide-gap oxides (0.5), seven wide-gap halides (1.0), and copper(I) oxide and halides (0.9). Quantum ESPRESSO's atomic code gives that change in the potential, and VASP the levels. Our own scripts trim the change, add it to the PAW data, choose the shells and radii, and find the band edges.", "caveats": ["Its base functional and its rule for d shells were kept here partly because the alternatives overshot measured gaps further, and this crystal may have been among those compared."]}, "caution": "Some of these results are doubtful; see the notes after them.", "values": {"band_gap_in_PBEsol-1/2_in_eV": 5.53, "excess_of_the_least_direct_gap_over_the_band_gap_in_PBEsol-1/2_in_eV": 0.02}, "structure": {"cell": {"a": 14.11, "b": 7.082, "c": 14.855, "beta": 94.82}, "sites": [["Rb", "4e", 0.0032, 0.1271, 0.3352], ["Rb", "4e", 0.4953, 0.6605, 0.1717], ["Zn", "4e", 0.1043, 0.1572, 0.0776], ["Zn", "4e", 0.2591, 0.1081, 0.7727], ["Zn", "4e", 0.3864, 0.118, 0.0799], ["Se", "4e", 0.1193, 0.6083, 0.404], ["Se", "4e", 0.2457, 0.5569, 0.7257], ["Se", "4e", 0.255, 0.0119, 0.5581], ["Se", "4e", 0.3841, 0.6705, 0.4064], ["O", "4e", 0.016, 0.7222, 0.3705], ["O", "4e", 0.0781, 0.0909, 0.9501], ["O", "4e", 0.1432, 0.0788, 0.5779], ["O", "4e", 0.1464, 0.532, 0.3008], ["O", "4e", 0.1752, 0.5602, 0.6268], ["O", "4e", 0.2057, 0.1396, 0.2767], ["O", "4e", 0.3005, 0.2109, 0.5146], ["O", "4e", 0.3104, 0.4956, 0.1647], ["O", "4e", 0.3547, 0.0142, 0.1972], ["O", "4e", 0.3715, 0.0458, 0.8566], ["O", "4e", 0.4067, 0.6196, 0.5176], ["O", "4e", 0.4927, 0.7427, 0.3773]], "relaxed_in": "r²SCAN", "starting_structure": "a measured one from the Crystallography Open Database"}, "notes_on_the_results": {"notes": ["Band gap in PBEsol-1/2, by VASP, on the structure that r²SCAN gave: 5.53 eV, indirect, from Γ to the zone-boundary point k = (0.5, 0, 0). At their nearest, the two edges' k-points lie 0.22 Å⁻¹ apart. The least direct gap is 5.55 eV, at the zone-boundary point k = (0.5, 0, 0). Here k is in the reciprocal axes of the conventional cell.", "In plain PBEsol, the valence top's projection on the atoms' orbitals is 73% O p. Zn 3d held at least a quarter of the top at a later stage, once another shell had been corrected. Half an electron was taken from each of O 2p and Zn 3d.", "The radii were scanned on a coarser k-mesh, where plain PBEsol gives a gap of 4.14 eV. Each shell was scanned with the other kept shells corrected. With O 2p's potential cut off at 1.19, 1.39 and 1.62 Å, the gap is 5.42, 5.55 and 5.41 eV, against 4.27 without it, so 1.38 Å was taken, at the peak of a curve through those. With Zn 3d's potential cut off at 0.71, 0.83 and 0.97 Å, the gap is 5.53, 5.55 and 5.53 eV, against 5.20 without it, so 0.82 Å was taken, at the peak of a curve through those.", "With the correction, Se 4p holds 14% of the top on that mesh, short of the quarter from which a shell is corrected. Correcting it too, with a quarter of an electron from each bonded shell, would give 4.94 eV there, in place of 5.55. That threshold is only a convention, and a like crystal may fall on its other side.", "With the correction, the projection is 64% O p, 14% Se p and 10% Se s at the valence top, and 38% Se p, 29% O p and 11% Se d at the conduction bottom.", "Band gap in r²SCAN itself, by our DFT code in the ground state: 4.60 eV, indirect, from Γ to a point near k = (0.44, 0.32, 0.04)."]}, "run_times": {"this_calculation": ["VASP, PBEsol-1/2 ground state and band-edge search, with the coarser runs that choose the correction (84 atoms, 8 k-points): 7.2 h on 60 vCPUs (AMD EPYC)."]}}